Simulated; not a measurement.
{"formula": "CaAgGa2Al", "space_group": "I-4m2", "property": "plasma frequency and Fermi velocity", "method": {"name": "r²SCAN", "program": "The DFT code and BoltzTraP2 26.3.1", "known_error": "In our tests on 28 metals, its plasma frequencies missed the measured ones by 13% in the median and were mostly too high, most of all in the magnets Fe and FeSn, at 1.7 and 2.6 times the measured."}, "notes": ["BoltzTraP2 interpolated the bands from 187 irreducible k-points. The sums over the Fermi surface are at 300 K, without spin–orbit coupling. The plasma frequency is Drude's, unscreened. All electrons are taken to have one mean free path λ, which isn't calculated. Correlations that make electrons heavier are left out."], "structure": {"cell": {"a": 4.221, "c": 11.153}, "sites": [["Ca", "2a", 0, 0, 0], ["Ag", "2c", 0, 0.5, 0.25], ["Ga", "4e", 0, 0, 0.3896], ["Al", "2d", 0, 0.5, 0.75]], "relaxed_in": "r²SCAN", "starting_structure": "a calculated one from the Alexandria database"}, "values": {"plasma_frequency_eV": 5.4, "rms_fermi_velocity_1e5_m_per_s": 7.85, "resistivity_times_mean_free_path_1e-16_ohm_m2": 14.2, "lowest_plasma_frequency_eV": 5.11, "highest_plasma_frequency_eV": 5.53, "resistivity_times_mean_free_path_along_best_axis_1e-16_ohm_m2": 14.1, "resistivity_times_mean_free_path_along_worst_axis_1e-16_ohm_m2": 14.4}, "ground_state": {"method": "r²SCAN", "program": "dft", "energy_above_hull_meV_per_atom": 0, "magnetic_order": "none"}, "notes_on_the_results": {"notes": ["The plasma frequency is 5.53 eV in the ab plane and 5.11 along c, with a root mean square of 5.40. On their own k-mesh, these sums have 0.36 states per eV and atom at the Fermi level.", "The resistivity times λ is 14.1 × 10⁻¹⁶ Ω m² in the ab plane and 14.4 along c, with a harmonic mean of 14.2."]}, "run_times": {"this_property": ["r²SCAN single point with band energies, 3 runs (5 atoms, 512 k-points): from 16 s (bands at 89 k-points) to 26 s (bands at 320 k-points) on 4 vCPUs (AMD EPYC), summing to 59 s.", "BoltzTraP2, band interpolation and Boltzmann transport, 2 runs (5 atoms, 3 bands): 7 s (89 irreducible k-points) and 8 s (187 irreducible k-points) on 4 vCPUs (AMD EPYC).", "Together these used 4.9 vCPU-minutes."]}}